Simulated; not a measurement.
{"property": "migration barrier of a dopant or an impurity", "host": "TiO2", "host_structure": "anatase", "guest": "Ge", "defect": "interstitial Ge", "charge": 4, "unpaired_electrons": 0, "choice_of_charge": "A rough first look in r²SCAN tried the charges +4, +2 and 0, and set aside 0, for which it had no lowest form that held its carriers. This one was taken as the lowest of the rest over part of the gap. It needn't be the stable one at a given Fermi level.", "definition": "The highest point of the lowest path that was found on which the guest can travel without end in at least one direction, counted from the defect's lowest form (a form is a relaxed local minimum), at a fixed charge and spin. As for diffusion in equilibrium, the path needn't pass through that form, though a guest that starts there has to get out of it first. The guest may take a host atom's site while that atom stays beside it (within 3.3 Å for the lowest form, unless the path has a lower one, and about 4.7 Å on the way, or 0.3 Å more in the larger cell). It leaves out the energy to form the defect, and any trapping at others.", "method": "Plane-wave PAW DFT in our DFT code, on the host's r²SCAN lattice, with the supercell fixed and all atoms free. Forms were relaxed from many starts and joined by climbing-image elastic bands, in r²SCAN at 420 eV, in 96 sites with one mean-value k-point. The search then went on from its low forms and hops in 216 sites with one mean-value k-point. In all it took 58 relaxations and 43 bands in r²SCAN. r²SCAN's barrier is from single points on the deciding structures, at 520 eV with 2×2×2 k-points. HSE06's adds to each of those the change from r²SCAN to HSE06 in the 96-site cell, where both relaxed the forms and the bands. HSE06 had no search of its own. The barrier has no spin polarisation. Single points at 420 eV, with the searches' k-points, then tested the lowest form and the highest saddle against r²SCAN's triplet and, if that lay under 2.5 eV above, against a start with opposite spins. Warnings about magnetism can come from those. A charged cell has a uniform background, and no correction, which would nearly cancel in a barrier. There is no zero-point, thermal, spin–orbit or added dispersion term.", "known_errors": "Against measured barriers of interstitials, r²SCAN missed 13 in covalent semiconductors, mostly silicon, by 0.11 eV on average (at worst 0.75 too low); 5 of H, Li and He in TiO₂, SnO₂ and In₂O₃ by 0.42 eV on average (at worst 1.15 too low); and 10 loosely measured ones, most in nitrides, by 0.43 eV on average (at worst 1.15 too low). HSE06 did about as well. None was of a halogen or in HfO₂, ZrO₂ or Al₂O₃, and a measured barrier can include trapping or be along a harder direction. The search can miss a lower form or path. A second one, with other random starts and twice the effort, moved 3 of 97 barriers by over 0.1 eV. VASP, on the same structures, came within 0.02 eV of 18 r²SCAN barriers of closed-shell defects in hosts with a gap, on average, and 0.11 at worst.", "migration_barrier_eV": {"r2SCAN": 1.33, "HSE06": 1.4}, "r2SCAN_barrier_is_for_travel": "in all three dimensions", "directions": {"about": "These are r²SCAN's as relaxed, and those by extent count from form A. Directions and planes are in the conventional cell, and stand for their equivalents, which together may span more dimensions than one path does. All but the lowest had a lighter search, and so are upper bounds.", "r2SCAN_barriers_by_extent_of_travel_eV": {"in all three dimensions": 1.33}}, "path": {"about": "Structures and energies here are r²SCAN's as relaxed, before the final single points, and energies count from form A. A letter stands for all of a form's copies by symmetry, and a hop may be taken either way. Up to five of the lowest forms are listed, with those on the path. Other atoms than those named may lie well off their sites.", "forms": {"A": {"r2SCAN_energy_eV": 0.0, "is": "Ge between the sites. Nearest to the guest are 5 O at 1.80 to 1.85 Å."}, "B": {"r2SCAN_energy_eV": 0.56, "is": "Ge on a site of Ti, with a displaced Ti atom 2.9 Å from it. Nearest to the guest are 6 O at 1.82 to 2.04 Å."}, "C": {"r2SCAN_energy_eV": 0.63, "is": "Ge on a site of Ti, with a displaced Ti atom 2.8 Å from it. Nearest to the guest are 6 O at 1.82 to 1.99 Å."}, "D": {"r2SCAN_energy_eV": 1.17, "is": "Ge between the sites. Nearest to the guest are 6 O at 1.83 to 1.94 Å."}}, "hops": [{"hop": 1, "between": ["A", "D"], "largest_moves": "Ge by 1.2 Å", "r2SCAN_energies_along_it_eV": [0.0, 0.22, 1.05, 1.33, 1.17], "is_the_highest": true}], "a_sequence_of_hops_that_repeats": [1, 1], "at_the_highest_saddle": "Nearest to the guest are 4 O at 1.78 to 1.81 Å."}, "r2SCAN_as_relaxed_by_sites_in_the_supercell_eV": {"96": 1.26, "216": 1.33, "96, for the larger cell's form and saddle": 1.26}, "structures": {"about": "The cells are the host's r²SCAN ones. The atoms are those within 4.5 Å of the guest, in Å from it, as r²SCAN relaxed them. The saddle needn't lie beside the lowest form.", "space_group": "I4_1/amd (141)", "conventional_cell_ang": [[3.778, 0.0, 0.0], [0.0, 3.778, 0.0], [0.0, 0.0, 9.583]], "supercell_ang": [[0.0, 11.334, -9.583], [-11.334, 0.0, -9.583], [-11.334, 0.0, 9.583]], "lowest_form": ["Ge 0.00 0.00 0.00", "O 0.00 -1.66 -0.71", "O 0.00 1.66 -0.71", "O 0.00 0.00 1.80", "O 1.85 0.00 -0.10", "O -1.85 0.00 -0.10", "Ti 2.05 0.00 2.01", "Ti -2.05 0.00 2.01", "Ti 2.07 2.04 -0.45", "Ti -2.07 2.04 -0.45", "Ti -2.07 -2.04 -0.45", "Ti 2.07 -2.04 -0.45", "O 2.00 1.89 1.52", "O -2.00 1.89 1.52", "O -2.00 -1.89 1.52", "O 2.00 -1.89 1.52", "O 0.00 0.00 -3.18", "Ti 0.00 -1.91 -2.88", "Ti 0.00 1.91 -2.88", "O 1.88 1.96 -2.38", "O -1.88 1.96 -2.38", "O 1.88 -1.96 -2.38", "O -1.88 -1.96 -2.38", "O 1.84 3.81 -0.05", "O -1.84 -3.81 -0.05", "O 1.84 -3.81 -0.05", "O -1.85 3.81 -0.05", "O 1.80 0.00 3.85", "O -1.80 0.00 3.85", "O 3.83 1.88 -0.83", "O -3.83 -1.88 -0.83", "O -3.83 1.88 -0.83", "O 3.83 -1.88 -0.83", "O 0.00 -3.72 2.36", "O 0.00 3.72 2.36"], "highest_saddle": ["Ge 0.00 0.00 0.00", "O 0.00 -1.31 1.20", "O 0.00 0.68 -1.65", "O -1.58 0.67 0.57", "O 1.58 0.67 0.57", "O -1.75 -1.18 -0.94", "O 1.75 -1.18 -0.94", "Ti -2.12 0.75 -1.54", "Ti 2.12 0.75 -1.54", "Ti -2.12 -1.41 1.03", "Ti 2.12 -1.41 1.03", "O 0.00 2.66 1.35", "O -2.02 2.56 -1.02", "O 2.02 2.56 -1.02", "Ti -1.90 2.68 0.98", "Ti 1.90 2.68 0.98", "O 0.00 -3.11 -1.82", "Ti 0.00 -1.23 3.40", "O -1.89 -1.28 2.91", "O 1.89 -1.27 2.91", "O 0.00 0.67 3.70", "O -2.03 -3.16 0.57", "O 2.03 -3.16 0.57", "O -1.89 0.71 -3.38", "O 1.89 0.71 -3.38", "Ti -1.89 -3.14 -1.46", "Ti 1.89 -3.14 -1.46", "Ti 0.00 0.67 -3.89", "Ti 0.00 2.59 3.33", "O -3.85 -1.11 1.34", "O 3.85 -1.11 1.34", "O -3.87 0.58 -1.83", "O 3.87 0.58 -1.83", "O -1.89 2.60 2.93", "O 1.89 2.60 2.93", "O 0.00 -1.22 -4.20"]}, "warnings_in_any_run_including_those_set_aside": {"cutoff_below_recommended": "The cutoff of 420 eV is below the recommended 500 eV.", "neb_end_point": "The last end point is at least 1.048 eV higher than another geometry on the same side of the energy maximum, so the barrier from this end point is underestimated.", "lost_moment": "An atom or the cell lost its initial magnetic moment."}, "run_times": ["a first look at one charge, with several r²SCAN relaxations side by side, in our DFT code (97 atoms): 213 s on 16 vCPUs (AMD EPYC).", "a stretch of the search, which is many r²SCAN relaxations and elastic bands, in our DFT code, 2 runs (97 to 217 atoms): 1,586 to 4,130 s each on 16 vCPUs (AMD EPYC).", "r²SCAN single point, in our DFT code, 2 runs (97 atoms): 26 to 27 s each on 16 vCPUs (AMD EPYC).", "r²SCAN single point, at the higher cutoff and on the finer mesh, in our DFT code, 2 runs (217 atoms): 210 to 219 s each on 16 vCPUs (AMD EPYC).", "relaxations in r²SCAN and then in HSE06, in our DFT code (97 atoms): 91 s on 16 vCPUs (AMD EPYC).", "elastic bands in r²SCAN and then in HSE06, with their ends' relaxations, in our DFT code (97 atoms): 433 s on 16 vCPUs (AMD EPYC).", "HSE06 single point, in our DFT code (97 atoms): 82 s on 16 vCPUs (AMD EPYC).", "r²SCAN single points that test a closed shell against spin-polarised states, in our DFT code, 3 runs (97 to 217 atoms): 72 to 283 s each on 16 vCPUs (AMD EPYC)."]}